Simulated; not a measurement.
{"formula": "Ni6ZnAl", "space_group": "P4/mmm", "property": "relaxed structure and formation energy", "method": {"name": "r²SCAN", "program": "dft", "known_error": "On magnetic metals in our tests, it missed measured formation enthalpies by 0.08 eV per atom and volumes by 2% on average. Its competing phases and elements may have used any of our builds. Put on one zero, their energies agreed within 0.13 meV per atom in nine of ten, but about one magnetic run in fifty ended in another state."}, "notes": ["A learned potential took the relaxation's first steps, and DFT finished it. No distortion of lower symmetry was looked for, except any that an order of spins or orbitals brings, so the crystal may be unstable against one.", "The hull is built from a list of measured and predicted phases of these elements, in the same method. Most of those were relaxed by a learned potential and then loosely by DFT, which in a few left the potential's cell as it was.", "In our tests the cohesive energies of 22 transition metals missed by 0.4 eV per atom on average, and a compound carries its elements' errors in proportion.", "The states at the Fermi level are averaged over about 0.1 eV.", "A label such as Ni1 counts that element's sites, in the structure's order.", "The formation energy is relative to ferromagnetic fcc Ni, hcp Zn and fcc Al.", "Our list of phases has no other structure of this formula, so none was compared.", "r²SCAN can give a metal moments that are too large, or that the real one lacks, and can choose the wrong order."], "values": {"formation_energy_eV_per_atom": -0.264, "energy_above_hull_meV_per_atom": 11, "cohesive_energy_eV_per_atom": 4.39, "band_gap_eV": 0.0, "states_at_fermi_level_per_eV_per_atom": 0.57, "unenhanced_sommerfeld_coefficient_mJ_per_K2_per_mol_of_atoms": 1.35, "density_g_per_cm3": 8.39, "volume_Å3_per_atom": 10.99, "magnetic_order": "ferromagnetic", "kind_of_order_is_decided_in_this_method": true, "net_moment_μB_per_formula_unit": 2.34, "dimensions_of_bonding": 3, "is_polar": false, "nearest_neighbours_Å": {"Ni–Al": 2.49, "Ni–Ni": 2.49, "Ni–Zn": 2.49}, "neighbours": {"Ni1": "4 Zn at 2.49 Å and 8 Ni at 2.50 Å [cuboctahedron]", "Ni2": "8 Ni at 2.49 Å and 4 Al at 2.49 Å [cuboctahedron]", "Ni3": "8 Ni (6 at 2.49 and 2 at 2.50 Å), 2 Al at 2.49 Å and 2 Zn at 2.50 Å [cuboctahedron]", "Zn": "12 Ni (4 at 2.49 and 8 at 2.50 Å) [cuboctahedron]", "Al": "12 Ni at 2.49 Å [cuboctahedron]"}, "shortest_distances_of_other_pairs_Å": {"Zn–Zn": 3.53, "Al–Al": 3.53, "Zn–Al": 3.53}, "lowest_mixture_of_other_formulas": [{"formula": "Ni3Al", "space_group": "Pm-3m", "share_of_atoms": 0.5, "formation_energy_eV_per_atom": -0.424, "structure_is_from": "the Materials Project"}, {"formula": "NiZn", "space_group": "P4/mmm", "share_of_atoms": 0.25, "formation_energy_eV_per_atom": -0.254, "structure_is_from": "the Materials Project"}, {"formula": "Ni", "share_of_atoms": 0.25}], "energy_above_that_mixture_meV_per_atom": 11}, "structure": {"cell": {"a": 3.528, "c": 7.067}, "sites": [["Ni", "1a", 0, 0, 0], ["Ni", "1b", 0, 0, 0.5], ["Ni", "4i", 0, 0.5, 0.2511], ["Zn", "1c", 0.5, 0.5, 0], ["Al", "1d", 0.5, 0.5, 0.5]], "relaxed_in": "r²SCAN", "before_relaxation": {"source": "a calculated one from the Alexandria database", "space_group": "P4/mmm", "cell": {"a": 3.572, "c": 7.143}, "sites": [["Ni", "1a", 0, 0, 0], ["Ni", "1b", 0, 0, 0.5], ["Ni", "4i", 0, 0.5, 0.2518], ["Zn", "1c", 0.5, 0.5, 0], ["Al", "1d", 0.5, 0.5, 0.5]]}}, "notes_on_the_results": {"notes": ["The relaxed crystal is itself among the listed phases, one from Alexandria."]}, "run_times": {"relaxation_and_ground_state": ["The learned potential PET-OMat, first guess at the structure, which DFT may not use (8 atoms): 12 s on 4 vCPUs (AMD EPYC).", "r²SCAN single point (8 atoms, 100 k-points, spin-polarised): 9 s on 4 vCPUs (AMD EPYC).", "r²SCAN relaxation (8 atoms, 432 k-points, spin-polarised, 6 steps): 14 s on 16 vCPUs (AMD EPYC).", "r²SCAN single point, 10 runs (8 atoms): from 9 s (486 k-points, light settings) to 28 s (968 k-points, spin-polarised) on 4 vCPUs (AMD EPYC), summing to 2.6 min.", "r²SCAN single point, 7 runs (16 atoms, spin-polarised, light settings): from 16 s (256 k-points) to 85 s (243 k-points) on 16 vCPUs (AMD EPYC), summing to 3.4 min.", "r²SCAN single point, 2 runs (8 atoms, 486 k-points, spin-polarised, light settings): 2.4 to 3.9 min each on 4 vCPUs (AMD EPYC).", "r²SCAN single point with band energies (8 atoms, 968 k-points, bands at 242 k-points, spin-polarised): 13 s on 16 vCPUs (AMD EPYC).", "Together these used 99 vCPU-minutes."]}}